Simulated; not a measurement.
{"film": "amorphous InGaZnO₄ of low density (4.75 g/cm³)", "defect": "one added H", "series": "Added H atoms in amorphous InGaZnO₄ of low density (4.75 g/cm³), from site to site", "method": "Plane-wave PAW DFT in our DFT code, at the one k-point (¼, ¼, ¼) and at the film's own fixed lattice. r²SCAN found the structures, with the middle of a smooth cutoff at 330 eV in the searches and then at 540 eV. HSE06, DD-PBE0 and HISS are single points at those structures, at 510 eV. DD-PBE0 has 1/ε∞ = 0.337 of exact exchange, by the film's calculated ε∞, and HISS is a double range-separated hybrid. An even number of electrons was relaxed without spin, and then tested for a lower magnetic state in r²SCAN, but in the hybrids only at saddles with a narrow gap. \"HSE06, relaxed\" is no single point, but has each structure converged again in HSE06. At each charge DFT relaxed starting structures about the site, and for a full shell that stayed there a learned potential proposed more. The lowest form at the site was taken, which needn't be the lowest in the cell. Where hops were searched, it then settled, step by step, into any lower minimum that it reaches with its electrons kept, either over less than 0.2 eV or, if that minimum is no hop away, by a way no higher than its lowest hop. Values are for the settled form unless they say otherwise. H was searched throughout one sphere, of radius 3.5 Å about an O, so its forms lie at different places. At +1 it's a hydroxyl. At −1 it was searched as H⁻ on metal, and separately as a hydroxyl beside two electrons that metals trap within 4.2 Å of the H, and a level takes the lower of those in each method unless it says otherwise. That second search mostly began by drawing two metals together as the O between them made way. It had no learned potential, hops or settling, so how fast its form arises is unknown, and charge 0 wasn't started from it. A formation energy has the Fermi level at the conduction edge, counts O from ½O₂ and H from ½H₂ at rest, and has Kumagai and Oba's correction for a charge's images. A level (q/q′) is the Fermi level at which those charges tie. Levels are counted from the same method's conduction edge in the perfect cell, with its atoms at rest, so a negative one is in the gap and a positive one in the band. That edge is at Γ, from a 2×2×2 mesh. Electrons that spread over more than a quarter of the atoms are the band's, and give no value. Atoms' shares and charges, lengths and harmonic wavenumbers are r²SCAN's. A free energy adds the ideal gas and three modes for each atom that comes or goes, and no other change in the film's vibrations or edges. To see whether the glass itself had relaxed, each full shell's form was undone, with any missing O put back in the best of up to 25 holes. A form one hop away wasn't, and may include such a gain. It's the end of one of the lowest few hops, and others may end lower. In, Ga and Zn count as bonded to O within 2.65, 2.35 and 2.5 Å, and to H within 2.45, 2.2 and 2.25. A bond to O is broken or made if it passes that by 0.15 Å on both sides. Coordinates are in Å from the O, the vacant site, the H or the middle of two H.", "film's_making": "The film is modelled by 8 cubic, periodic and stoichiometric cells of 168 atoms, with no surface and no hydrogen of their own. A learned potential cooled each from a melt, at 10 K/ps from 1,900 to 700 K, in a swollen box that it then released, which left it less dense, with wider voids. r²SCAN relaxed the cells to zero pressure, though a cube keeps a shear stress of about 1 GPa, and aged them: it put a vacancy (neutral, and +2) or a proton at each O, or a hydride beside each metal atom, relaxed, undid that and relaxed again, and kept any form that was over 0.04 eV lower with no O–O or metal–metal bond. A wider search can still find lower ones. A sputtered or ALD film isn't made so, and its structure may differ.", "known_errors": "At 34 sites r²SCAN's search was repeated with twice the effort and another seed. Of their 60 forms, 49 kept their energy within 0.05 eV. Seven came out lower, by up to 0.4 eV (about 30% of r²SCAN's gap), and four higher, by up to 0.75. Forms in five compositions were relaxed again in cells eight times as large, in r²SCAN at the lower cutoff and with no new search. Some bare vacancies then gave their electrons to the band, and fell by 0.4 to 1.5 eV (30% of r²SCAN's gap or more), so the small cell can hold forms that a film wouldn't. They were all three neutral ones whose filled level lay within 0.3 eV of the conduction edge, three of 13 from there to 0.7, and seven of nine at +1 within 0.6, but none of 13 deeper forms. With electrons kept at the defect, 39 levels moved by 0.05 eV (root mean square; 4% of that gap), and 81 formation energies by 0.06, but 20 others, in which more than five atoms move over 0.5 Å, by 0.18 (15%). At the same structures, 16 r²SCAN levels differed in VASP by 0.04 eV, and 40 formation energies by 0.07 (root mean squares; 3 and 5% of the gap). From each method's conduction edge, 29 levels lay on average 0.57 eV higher in r²SCAN than in the RPA with G₀W₀'s edge, and 0.40 higher in HSE06 (19 and 14% of G₀W₀'s gap). DD-PBE0's and HISS's differed from the RPA's by 2 and 5% of it (root mean squares), though their gaps are 17% wider. Those tests were made before the hydroxyl was searched at −1. With about twice the starts its energy stayed within 0.05 eV at 17 of 24 sites, fell at six, by up to 0.3 eV (about 25% of r²SCAN's gap), and rose at one, by 0.4. A site then also starts from the whole cell's other minima, which lowered about one in eight, by a median of 0.3 eV and up to 1.2. Others may be missed by as much. In cells eight times as large, 20 forms with two electrons trapped beside one H were relaxed again too. Five of the nine whose filled level lay over r²SCAN's conduction edge or within 0.3 eV of it gave them to the band, but none of 11 deeper ones. With their electrons kept, their levels moved by 0.05 eV (root mean square; 3% of r²SCAN's gap). With the hydroxyl, 13 r²SCAN levels differed in VASP by 0.02 eV (2% of the gap), and 11 lay on average 0.57 eV over the RPA's, HSE06's 0.36 over, DD-PBE0's 0.04 under and HISS's 0.06 over (19, 12, 1 and 2% of G₀W₀'s gap). The correction for images puts its whole charge at the H, which by a model of two point charges lowers its level by about 0.02 eV.", "lab_check": "We found no measured thermodynamic level or formation energy of this defect in an amorphous film, so those and their trends with composition are unchecked. r²SCAN and HSE06 make H a shallow donor in crystalline ZnO, In₂O₃ and β-Ga₂O₃, as H or muonium is observed to be, while DD-PBE0 and HISS put its (+1/−1) level 0.3 eV under β-Ga₂O₃'s conduction edge. In dense amorphous InGaZnO₄ each method makes the lowest H⁺ stabler than the lowest H⁻ up to the conduction edge, in all eight cells, and in HSE06 no neutral atom was stable at any of 58 sites, as measured carriers and muons imply. A hydroxyl beside two trapped electrons, which was searched after that check, is stabler than the cell's lowest H⁺ at the edge in one of them in DD-PBE0 and HISS, and in none in r²SCAN or HSE06. With no bar set, H⁻'s filled level there (at the 50 or so sites where it stood out from the valence band) was on average 27% shallower in HSE06 than a measured state that grows with H but may be OH's, and 3 to 6% deeper in HISS and DD-PBE0. Five of hydrogen's harmonic wavenumbers in crystalline ZnO and In₂O₃ were 5.3% from measured ones in r²SCAN (root mean square, with the stretches' anharmonicity taken out), which just misses our bar of 5%. HSE06's gap of amorphous InGaZnO₄ is 21% under measured ones, and DD-PBE0's and HISS's are 8 to 9% over.", "cell": {"atoms": "In24 Ga24 Zn24 O96", "side_Å": 13.91, "film's_density_g/cm³": 4.75}, "site": "cell 2, site 110, an O that was chosen at random, apart from its cell's others", "cell's_gap_eV": {"r²SCAN": 1.58, "HSE06": 2.71, "DD-PBE0": 4.26, "HISS": 3.59, "HSE06, relaxed": 2.72}, "calculated_static_permittivity_in_the_correction": 8.0, "charges": [{"charge": "+1", "starting_structures": "52, of which 25 went to another place or bonding", "hydrogen_is": "a hydroxyl", "hydrogen": [{"nearest_O_Å": 0.981, "next_O_Å": 2.0, "between_those_O_Å": 2.98, "nearest_O's_metals": "Zn at 2.05 Å (5 O), In at 2.21 Å (5 O), In at 2.37 Å (6 O)", "Bader_charge_e": 0.59}], "from_the_chosen_site_Å": 5.78, "film's_change": {"furthest_move": "O by 0.69 Å", "move_over_0.5_Å": "2 O and 1 Zn", "bonds_broken": "1 Ga–O and 1 Zn–O", "bonds_made": "1 Zn–O"}, "atoms_within_3.5_Å_xyz": "H 0.00 0.00 0.00; O 0.73 0.39 0.52; O -1.49 -0.54 -1.23; In 2.20 0.81 -1.07; In -0.62 0.60 2.47; O 1.69 -1.13 -1.78; O -1.16 2.16 1.20; Zn 2.15 -0.62 1.60; In -0.14 -2.09 -1.79; O -2.35 -0.71 1.55; O 0.37 -1.26 2.67; Zn -1.13 -2.33 1.50; Zn -0.02 3.02 -0.08; Zn -3.09 0.01 -0.15; O -0.35 -3.23 0.02; O 1.45 2.70 -1.15", "H's_wavenumbers_cm⁻¹": [3433, 1040, 764], "formation_energy_eV": {"r²SCAN": -0.36, "HSE06": -0.17, "DD-PBE0": 0.43, "HISS": 0.14, "HSE06, relaxed": -0.14}, "of_which_the_images'_correction_in_r²SCAN_eV": 0.14, "to_add_for_a_free_energy_eV": {"for its H, against 0.05 bar of H₂": {"100 °C": 0.44}}}, {"charge": "0", "searched_without": "any start from the hydroxyl beside trapped electrons, which with one electron may be a form too, and the lowest", "starting_structures": "2, of which 1 trapped their charge elsewhere in the film and 1 gave electrons to the conduction band", "no_form": "r²SCAN found none here, and the hybrids weren't tried."}, {"charge": "−1", "searched_as": "H⁻ on metal", "starting_structures": "45, of which 4 went to another place or bonding and 3 gave electrons to the conduction band", "hydrogen_is": "H on metal", "hydrogen": [{"nearest_O_Å": 2.673, "its_metals": "In at 1.90 Å (5 O), In at 1.92 Å (5 O)", "Bader_charge_e": -0.46}], "from_the_chosen_site_Å": 2.05, "film's_change": {"furthest_move": "Zn by 1.95 Å", "move_over_0.5_Å": "1 Zn and 4 O", "bonds_broken": "2 In–O and 2 Zn–O", "bonds_made": "1 In–O, 1 Ga–O and 1 Zn–O"}, "atoms_within_3.5_Å_xyz": "H 0.00 0.00 0.00; In 0.03 1.50 -1.16; In -0.31 -1.88 -0.18; O 1.53 2.16 0.35; O -2.18 -1.37 -0.97; O 1.14 -2.05 -1.76; O -1.26 0.67 -2.63; O 1.75 0.92 -2.30; O 1.87 -0.03 2.45; O 1.33 -2.60 1.03; Ga 2.38 -0.74 -1.95; Ga 1.57 1.75 2.15; O -1.07 3.01 -0.12; O -1.53 -2.40 1.62; Zn 2.74 -1.32 1.27; O 3.43 -0.40 -0.42", "H's_wavenumbers_cm⁻¹": [1496, 864, 581], "highest_filled_Kohn–Sham_level_with_over_8%_on_H,_where_near_or_over_the_valence_edge_eV": {"r²SCAN": -1.4, "HSE06": -2.38, "DD-PBE0": -3.88, "HISS": -3.21, "HSE06, relaxed": -2.38}, "formation_energy_eV": {"r²SCAN": 0.39, "HSE06": 0.27, "DD-PBE0": -0.31, "HISS": 0.04, "HSE06, relaxed": 0.25}, "of_which_the_images'_correction_in_r²SCAN_eV": 0.17, "to_add_for_a_free_energy_eV": {"for its H, against 0.05 bar of H₂": {"100 °C": 0.3}}}, {"charge": "−1", "searched_as": "a hydroxyl beside two trapped electrons", "starting_structures": "97, of which 23 went to another place or bonding, 5 trapped their charge elsewhere in the film and 14 gave electrons to the conduction band", "hydrogen_is": "a hydroxyl", "hydrogen": [{"nearest_O_Å": 0.977, "next_O_Å": 1.75, "between_those_O_Å": 2.7, "nearest_O's_metals": "Zn at 1.91 Å (4 O), In at 2.26 Å (4 O)", "Bader_charge_e": 0.57}], "trapped_electrons": {"of_the_highest_filled_level": "Zn with 3 O has 22% (and gains 0.49 e), In with 4 O has 19% (and gains 0.55 e)", "closest_of_those_metals": "Zn–In at 2.61 Å, against 3.60 in the perfect film"}, "from_the_chosen_site_Å": 1.73, "film's_change": {"furthest_move": "O by 2.67 Å", "move_over_0.5_Å": "2 O, 3 Zn, 1 Ga and 1 In", "bonds_broken": "1 Ga–O and 3 Zn–O", "bonds_made": "1 Ga–O and 3 Zn–O"}, "atoms_within_3.5_Å_xyz": "H 0.00 0.00 0.00; O 0.04 0.89 0.40; O 0.10 -1.73 -0.27; Zn -1.82 1.28 0.48; Ga 0.28 -1.69 1.57; O -2.43 -0.35 -0.63; In 1.40 1.89 -1.11; O 2.02 -0.98 1.53; In -1.27 -1.51 -1.92; In 2.22 -1.51 -0.65; O 2.08 0.07 -1.98; O -1.04 -1.11 2.68; O 2.63 1.76 0.71; O -0.77 0.21 -3.16; Ga 2.67 0.62 2.12", "H's_wavenumbers_cm⁻¹": [3428, 1034, 896], "trapped_electrons'_Kohn–Sham_level_eV": {"r²SCAN": -0.27, "HSE06": -0.83, "DD-PBE0": -2.08, "HISS": -1.26, "HSE06, relaxed": -0.97}, "formation_energy_eV": {"r²SCAN": 0.2, "HSE06": 0.12, "DD-PBE0": -0.37, "HISS": 0.05, "HSE06, relaxed": 0.07}, "of_which_the_images'_correction_in_r²SCAN_eV": 0.16, "relaxed_at_+1,_in_r²SCAN_at_the_lower_cutoff": {"over_the_form_given_at_+1_eV": 0.6, "film's_furthest_atom_from_its_first_place_Å": 2.11}}], "level_(+1/−1)_from_the_conduction_edge_eV": {"r²SCAN": 0.28, "HSE06": 0.15, "DD-PBE0": -0.4, "HISS": -0.05, "HSE06, relaxed": 0.11}, "that_level_with_each_form_at_−1_eV": {"searched as H⁻ on metal": {"r²SCAN": 0.38, "HSE06": 0.22, "DD-PBE0": -0.37, "HISS": -0.05, "HSE06, relaxed": 0.2}, "searched as a hydroxyl beside two trapped electrons": {"r²SCAN": 0.28, "HSE06": 0.15, "DD-PBE0": -0.4, "HISS": -0.05, "HSE06, relaxed": 0.11}}, "stable_charge_at_the_conduction_edge,_before_any_hop": {"r²SCAN": "+1", "HSE06": "+1", "DD-PBE0": "−1", "HISS": "−1", "HSE06, relaxed": "+1"}, "those_methods_agree_on_it": false, "notes": ["At charge +1, it settled outside the places or the bonding that were searched, and the values are for where it went.", "In the first form at −1, the film doesn't go back once the defect is undone, but in r²SCAN stays 0.07 eV over where it began.", "In the second form at −1, in r²SCAN, the highest filled level lies over the conduction edge or within 0.3 eV of it, so in a larger cell the band may take its electrons.", "In the second form at −1, the film doesn't go back once the defect is undone, but in r²SCAN stays 0.41 eV over where it began."], "note_on_the_runs": "A run of rough relaxations has up to four, with the time of all and the steps of the longest.", "run_times": ["rough r²SCAN relaxations of a search, in our DFT code, 33 runs (168 to 169 atoms): 65 to 843 s each on 8 vCPUs (AMD EPYC, Intel Xeon).", "relaxations with a learned potential, and not DFT, 2 runs (169 atoms): 6 s each on one shared H100.", "r²SCAN relaxation and single point, in our DFT code, 5 runs (168 to 169 atoms): 187 to 890 s each on 8 vCPUs (AMD EPYC, Intel Xeon).", "single points in HSE06, DD-PBE0, HISS, with the search for lower states, in our DFT code, 3 runs (168 to 169 atoms): 40 to 55 s each on one H200.", "HSE06 relaxation and single point, in our DFT code, 3 runs (168 to 169 atoms): 21 to 29 s each on one H200.", "r²SCAN force constants by finite differences, in our DFT code, 3 runs (169 atoms): 319 to 545 s each on 8 vCPUs (AMD EPYC, Intel Xeon).", "the molecule H₂ in each method, in our DFT code (2 atoms): 55 s on one H200.", "rough r²SCAN relaxations of a search, in our DFT code, 27 runs (168 to 169 atoms): 208 to 2,672 s each on 4 vCPUs (AMD EPYC, Intel Xeon).", "single points in HSE06, DD-PBE0, HISS, with the search for lower states, in our DFT code (169 atoms): 53 s on one H100.", "HSE06 relaxation and single point, in our DFT code (169 atoms): 34 s on one H100.", "rough r²SCAN relaxations of a search, in our DFT code (168 atoms): 14 s on one H200.", "r²SCAN relaxation and single point, in our DFT code (168 atoms): 16 s on one H200.", "single points in r²SCAN, HSE06, DD-PBE0, HISS, with the search for lower states, in our DFT code (168 atoms): 138 s on one H200.", "single points in HSE06, with the search for lower states, in our DFT code (168 atoms): 42 s on one H200."]}